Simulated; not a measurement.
{"formula": "TiPtGe", "space_group": "F-43m", "property": "point defect", "of": {"defect": "interstitial H"}, "method": {"name": "r²SCAN supercell at one k-point, searched from several starting structures in PBEsol, corrected for its size, and set against HSE06's band edges", "program": "VASP 6.6.1, with our DFT code for the band edges and the permittivity, and pydefect 0.10.1 for the correction", "known_error": "Hydrogen's levels were 0.07 eV from measured ones on average in eight semiconductors; formation energies were 0.5 eV off for Schottky and Frenkel pairs, nearly all in halides, and a like calculation of neutral oxygen vacancies was 0.8 eV off."}, "notes": ["Charges from +1 to −1 were calculated, in a supercell of 48 atoms whose images lie 10.3 Å apart. There, at one mean-value k-point, away from Γ, VASP relaxed eleven defect structures with PBEsol, and then, with r²SCAN, the best at each charge that the defect held. A relaxation stops, often at its first step in the second functional, once it is predicted to gain under 4 meV more in the first or 8 meV in the second, and that gain is counted. One that runs out of steps may have up to 50 meV left. The size correction (after Kumagai and Oba) uses a static permittivity of 22.", "H₂ is taken as no richer than at 1000 K and 1 bar, and all else is at 0 K.", "Only its likeliest places were calculated, so a lower one may have been missed. Only the nearest neighbours are listed, so longer bonds may be left out.", "The remaining notes are on the crystal's structure and ground state.", "In an intermetallic compound, boride, carbide or silicide of a transition metal, the gap in r²SCAN can be too wide as well as too narrow.", "With spin–orbit coupling a gap in r²SCAN is usually too narrow, so it needn't be nearer the real one than the gap without."], "values": {"host_band_gap_eV": 1.63, "stable_charges": [1, -1], "transition_levels": [{"charges": "+1/-1", "above_valence_band_eV": 0.97, "below_conduction_band_eV": 0.65}], "formation_energy_with_fermi_level_at_valence_band_top_eV": {"+1": 1.08, "0": 2.44, "-1": 3.03}, "formation_energy_with_fermi_level_in_mid_gap_eV": 1.89, "growth_for_these_energies": {"favours_the_defect": "most", "chemical_potentials_from_elements_at_0_K_eV": {"H": -0.71}, "in_equilibrium_with": ["H₂ gas at 1000 K and 1 bar"]}, "capture_of_a_carrier": {"charge_before": 0, "captures": "electron", "zero_phonon_line_eV": 1.05, "relaxation_energy_eV": 0.13, "mean_phonon_energy_meV": 33, "huang_rhys_factor": 3.9, "classical_barrier_to_nonradiative_capture_eV": 1.66, "emission_peak_if_radiative_eV": 0.92, "emission_width_at_300_K_eV": 0.2}}, "structure": {"cell": {"a": 5.948}, "sites": [["Ti", "4a", 0, 0, 0], ["Pt", "4c", 0.25, 0.25, 0.25], ["Ge", "4b", 0.5, 0.5, 0.5]], "relaxed_in": "r²SCAN", "starting_structure": "a calculated one from the Materials Project"}, "ground_state": {"method": "r²SCAN", "program": "our DFT code", "energy_above_hull_meV_per_atom": 0, "magnetic_order": "none"}, "notes_on_the_results": {"notes": ["Aligned by the mean electrostatic potential, HSE06's valence-band top lies 0.20 eV below r²SCAN's, and its conduction-band bottom 0.33 eV above r²SCAN's, whose gap is 1.09 eV with the supercell's settings. These values leave out spin–orbit coupling, which narrows the ground state's gap by 0.13 eV. Unless it is said below, a deep level stays put while those edges move, so its depth changes by that edge's shift.", "The level (+1/−1) takes more than one electron at once (negative U), and there the charge 0 lies 0.39 eV higher.", "At a charge of +1, it has 1 Pt at 1.66 Å. At a charge of −1, it has 1 Ti at 1.80 Å.", "At a charge of 0 the defect can capture an electron from the conduction-band bottom, which frees 1.05 eV. The atoms then move, by 1.6 amu^½ Å in mass-weighted distance, and give 0.13 eV to phonons, so the emission peaks at 0.92 eV. Of that relaxation, 0.03 eV is the correction for the cell's size, mostly for the ions' polarisation beyond it. The motion and its forces are only those within the cell. By the forces that set off that motion, the phonons' mean energy is 33 meV, and so the Huang–Rhys factor is 3.9. That makes the band 0.15 eV wide at half its height in the cold, and 0.20 eV at 300 K. The two states' parabolas cross 1.7 eV up, which is the classical barrier to capture without light. Any error in HSE06's gap passes into these energies. This capture is at the level (0/−1), 0.58 eV above the valence-band top and 1.05 eV below the conduction-band bottom. That isn't among the levels above, since the state at a charge of 0 misses being stable by 0.39 eV where it comes nearest. In that state, with one unpaired electron and 45% of the atoms' spin on one H and four Ti, it has 1 Ti at 1.78 Å. Stiff modes rule the phonons' mean energy, so the Huang–Rhys factor is a lower bound. In our tests in GaN, this method's emission peaks were 0.15 to 0.9 eV too low."]}, "run_times": {"this_property": ["Our DFT code, r²SCAN single point (3 atoms, 6×6×6 k-mesh): 4 s on 4 vCPUs (AMD EPYC).", "Our DFT code, HSE06 single point with band energies (3 atoms, 7×7×7 k-mesh, bands at 3 k-points): 24 s on 16 vCPUs (AMD EPYC).", "Our DFT code, r²SCAN single point with band energies (3 atoms, 7×7×7 k-mesh, bands at 4 k-points): 6 s on 4 vCPUs (AMD EPYC).", "Our DFT code, r²SCAN DFPT Γ-point phonons, permittivity and Born charges with their ground state (3 atoms, 7×7×7 k-mesh, further k-points of its own for the field's response): 13 s on 4 vCPUs (AMD EPYC).", "pydefect, finite-size charge corrections, 13 runs: 2 to 3 s each on 4 vCPUs (Intel Xeon), summing to 27 s.", "Its runs, timed or not, include those on the perfect crystal, and any on an element, but not those behind its hull of competing phases."]}}